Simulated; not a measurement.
{"formula": "C15H13NO", "space_group": "Cc", "property": "Bader charges", "method": {"name": "r²SCAN+rVV10, with Bader's analysis of the density", "program": "our DFT code", "known_error": "In our tests on over 100 crystals, our DFT code's and VASP's mean charges of an element differed by 0.01 e in the median, and by about 0.3 e at most, in perchlorates, where our DFT code's match a calculation with all the electrons."}, "notes": ["Sites are numbered by element in the order of the structure's list, and are given only where an element's atoms differ by 0.05 e or more.", "A Bader charge is not an oxidation state: in a salt it's usually smaller, and in an alloy it also counts how the atoms share the space.", "Our own script averages the atoms' charges, and gives any maximum of the density on a bond between two like atoms of a non-metal or metalloid to those atoms.", "The remaining notes are on the crystal's structure and ground state.", "In a crystal of molecules, the gap in r²SCAN+rVV10 was typically 35 to 45% narrower than by G₀W₀ in our tests."], "structure": {"cell": {"a": 16.596, "b": 4.801, "c": 15.175, "beta": 117.58}, "sites": [["C", "4a", 0, 0.0179, 0], ["C", "4a", 0.0157, 0.312, 0.6189], ["C", "4a", 0.0253, 0.1712, 0.9396], ["C", "4a", 0.0458, 0.4793, 0.1907], ["C", "4a", 0.0583, 0.1884, 0.5633], ["C", "4a", 0.1084, 0.1134, 0.9411], ["C", "4a", 0.1408, 0.2479, 0.5644], ["C", "4a", 0.165, 0.0961, 0.5022], ["C", "4a", 0.2483, 0.0599, 0.8165], ["C", "4a", 0.2981, 0.087, 0.269], ["C", "4a", 0.3744, 0.2303, 0.1285], ["C", "4a", 0.4047, 0.0191, 0.2004], ["C", "4a", 0.4144, 0.4679, 0.5109], ["C", "4a", 0.4304, 0.3133, 0.0884], ["C", "4a", 0.49, 0.1046, 0.7313], ["H", "4a", 0.1117, 0.3835, 0.214], ["H", "4a", 0.1286, 0.2339, 0.8941], ["H", "4a", 0.1847, 0.4104, 0.6122], ["H", "4a", 0.1808, 0.0306, 0.2895], ["H", "4a", 0.2289, 0.1405, 0.5018], ["H", "4a", 0.2851, -0.0227, 0.3967], ["H", "4a", 0.2427, 0.2832, 0.8028], ["H", "4a", 0.308, 0.3225, 0.1047], ["H", "4a", 0.3504, 0.2853, 0.7562], ["H", "4a", 0.354, 0.4901, 0.9403], ["H", "4a", 0.4044, 0.2617, 0.5352], ["H", "4a", 0.4823, 0.1645, 0.3923], ["H", "4a", 0.5118, 0.2664, 0.7876], ["O", "4a", 0.2938, 0.3425, 0.2583], ["N", "4a", 0.3501, 0.0772, 0.743]], "relaxed_in": "r²SCAN+rVV10", "starting_structure": "a measured one from the Crystallography Open Database"}, "values": {"mean_charges_e": {"C": 0.1, "H": 0.09, "O": -1.27, "N": -1.34}, "charges_of_unlike_sites_e": {"C1": -0.04, "C2": -0.03, "C3": -0.03, "C4": -0.03, "C5": -0.03, "C6": -0.05, "C7": -0.03, "C8": -0.04, "C9": -0.06, "C10": 1.51, "C11": -0.02, "C12": 0.36, "C13": -0.01, "C14": -0.04, "C15": -0.03, "H1": 0.06, "H2": 0.04, "H3": 0.07, "H4": 0.05, "H5": 0.03, "H6": 0.04, "H7": 0.08, "H8": 0.08, "H9": 0.49, "H10": 0.06, "H11": 0.05, "H12": 0.05, "H13": 0.07}, "mean_basin_volumes_Å3": {"C": 10.2, "H": 6.2, "O": 16.7, "N": 13.6}}, "ground_state": {"method": "r²SCAN+rVV10", "program": "our DFT code", "energy_above_hull_meV_per_atom": 137, "magnetic_order": "none"}, "notes_on_the_results": {"notes": ["The remaining notes are on the crystal's structure and ground state.", "Its volume ends 8% smaller than in the measured structure from which it began. The calculation leaves out thermal and zero-point expansion."]}, "run_times": {"this_property": ["Our DFT code, r²SCAN+rVV10 single point with Bader charges (60 atoms, 80 k-points): 40 s on 16 vCPUs (Intel Xeon)."]}}